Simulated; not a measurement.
{"formula": "MgVGe", "space_group": "P4/nmm", "property": "orbital make-up of the electronic states", "method": {"name": "r²SCAN, with Löwdin's projections of the states", "program": "our DFT code", "known_error": "In our tests on 61 crystals, our DFT code and VASP agreed within 0.05 eV on a centre and 1 point on a share nine times in ten, but another choice of orbitals often changes a share by 10 to 60% of itself, and typically moves a centre by 0.1 eV, or by 0.3 for an early metal's d and 0.7 for a metal's p."}, "notes": ["Our DFT code projects the states on free atoms' orbitals, made orthogonal by Löwdin's method, and our own script averages over energy, so counts and shares are approximate.", "A shell's centre is the mean energy of the middle 80% of its filled states, over all its element's atoms, and its marks are the means around their 10% and 90% points. Its count includes its share of the bonds, so a formally empty shell has one too.", "Energies are from the Fermi level, and states are counted down to −17 eV. A shell may have gaps between its marks, so its centre is a mean and needn't be a level. Weight in a distant band can pull a mark far out, and the centre too.", "Densities of states are of both spins, and are converged to about 5%, except beside narrow peaks and in dips. Those at the Fermi level are averaged over about 0.1 eV, so beside a steep edge they take in its tail.", "The rest of the states lies in shells that aren't named, such as most elements' outer s, or in no orbital, as between the atoms. Most metals' empty p shells aren't projected on, so their neighbours' counts and shares take in part of that weight.", "The remaining notes are on the crystal's structure and ground state.", "r²SCAN can give a metal moments that are too large, or that the real one lacks, and can choose the wrong order."], "structure": {"origin_choice": 2, "cell": {"a": 3.884, "c": 6.761}, "sites": [["Mg", "2c", 0.25, 0.25, 0.3415], ["V", "2a", 0.75, 0.25, 0], ["Ge", "2c", 0.25, 0.25, 0.7495]], "relaxed_in": "r²SCAN", "starting_structure": "a calculated one from the Alexandria database"}, "values": {"filled_shells": {"V 3d": {"electrons_per_atom": 4.0, "centre_eV": -1.62, "lower_mark_eV": -3.9, "upper_mark_eV": -0.5}, "Ge 4s": {"electrons_per_atom": 1.6, "centre_eV": -8.94, "lower_mark_eV": -10.0, "upper_mark_eV": -5.4}, "Ge 4p": {"electrons_per_atom": 3.8, "centre_eV": -2.84, "lower_mark_eV": -4.8, "upper_mark_eV": -1.0}}, "states_at_the_fermi_level_per_eV_per_atom": 0.1, "mean_states_per_eV_per_atom_in_ranges_from_the_fermi_level": {"−1.5 to 0 eV": 0.69, "−0.3 to 0 eV": 0.2, "0 to 0.3 eV": 0.22, "0 to 1.5 eV": 0.63}, "shares_at_the_fermi_level_percent": {"V 3d": 69, "Ge 4p": 19, "Ge 4s": 1, "the rest": 11}, "states_at_the_fermi_level_per_eV_per_atom_of_its_element": {"V 3d": 0.21, "Ge 4s": 0.003, "Ge 4p": 0.058}}, "ground_state": {"method": "r²SCAN", "program": "our DFT code", "energy_above_hull_meV_per_atom": 62, "magnetic_order": "antiferromagnetic"}, "notes_on_the_results": {"notes": ["Within 1.5 eV of the Fermi level the density of states, per eV and atom and averaged over about 0.1 eV, is highest (1.11) at +1.00 eV. Within 1.5 eV of the Fermi level it is lowest (0.094) at +0.05 eV."]}, "run_times": {"this_property": ["Our DFT code, r²SCAN single point with density of states (12 atoms, 294 k-points, 1,440-point k-mesh for the density of states, spin-polarised): 66 s on 16 vCPUs (AMD EPYC)."]}}